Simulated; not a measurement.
{"material": "amorphous SiO₂/largely crystalline HfO₂ with an oxide layer of 75% Sc and 25% C", "family": "dipole layers between amorphous silica and largely crystalline hafnia", "design": {"dopant": "Sc", "codopant": "C", "share": 25}, "added_cations_1e14_per_cm2": {"C": 1.81, "Sc": 5.44}, "method": "Learned potentials made this structure. NEP89 quenched the two films, and PET-MAD relaxed them, and then, with every mass set to 25 u, melted the middle of the stack at 5000 K, held it at 3200 K for 4.5 ps, cooled it to 1400 K in 9 ps and then to 100 K, and relaxed it. r²SCAN at 500 eV (PAW, Γ point, dipole correction) then relaxed it for up to 12 steps, towards 0.12 eV/Å. Atoms tagged 0 stayed where the potentials put them, and those tagged 2 moved as one body. The undoped stacks' and crystalline oxides' values were calculated beforehand in the DFT code, with the same PAW files. A threshold shift is the vacuum step of a blank, which is the same stack with a layer of HfO₂, less this stack's. In trials with C alone, no chain of bonds joined the silica to the hafnia in 12 of 16 cells. The shift of such a cell is that of two separate faces with the oxide between them, and not of a bonded gate stack. About half of the carbon was free CO₂.", "check_against_measurements": "This method missed its check: for six elements, differences between mean shifts were 0.32 V off, where 0.25 was allowed and predicting no change gives 0.44. That supports a large change's direction, and not its size. The other quantities are unchecked. No measured shift was compared for C. Measured with Sc alone, in other stacks: −0.05 V for a whole film of its oxide, with fixed charge taken out (Adachi et al., ECS Transactions 11(4), 157, 2007).", "limits": "There is no silicon channel, gate metal or fixed charge, and the layer was put at the interface by hand. The potentials have no explicit long-range electrostatics. PET-MAD's energies favour large dipoles more than r²SCAN's do, so it probably exaggerates differences between layers. The slab's free faces can set its gap. The melt's height is fixed by an assumed volume for each oxide, which the added thickness mostly repeats.", "note": "This is one small glass. Its step scatters from glass to glass by 0.6 to 1.2 V, depending on the layer, so only the mean of many is a prediction. A state's shares are as the DFT code divides it among the atoms, and another division would give other shares.", "zero_of_the_shifts": "The blank only adds HfO₂ to HfO₂, which should shift nothing, yet its vacuum step lies 0.26 ± 0.05 V from that of the stack with no layer, for an unknown cause. So the zero of these shifts is unsure by about that much, and those from the blank were mostly more negative than the measured ones. This layer's mean shift is negative from the blank and positive from the stack with no layer, so the calculation doesn't show which way it moves a threshold.", "threshold_shift_of_all_cells_V": {"mean": -0.112, "standard_error": 0.085, "cells": 128, "mean_from_the_stack_with_no_layer": 0.152}, "r2SCAN": {"vacuum_step_hafnia_less_silica_eV": -1.377, "slab_gap_eV": 4.266, "highest_filled_state_shares": {"Si": 0.0, "O": 0.93, "Hf": 0.04, "C": 0.0, "Sc": 0.03}, "lowest_empty_state_shares": {"Si": 0.02, "O": 0.21, "Hf": 0.0, "C": 0.0, "Sc": 0.77}, "threshold_shift_V": -0.598, "largest_force_left_eV_per_angstrom": 0.084, "dopants": {"C": {"effective_coordination_number": 2.93, "oxygen_bond_angstrom": 1.279, "share_of_its_oxygens_on_Si": 0.0, "share_of_its_oxygens_on_Hf": 0.67}, "Sc": {"effective_coordination_number": 4.91, "oxygen_bond_angstrom": 2.091, "share_of_its_oxygens_on_Si": 0.62, "share_of_its_oxygens_on_Hf": 0.42}}, "Si_O_Si_bridges": 38, "oxygens_on_one_Si": 20, "O_O_bonds": 0}, "structure_from_the_learned_potentials": {"cell_angstrom": [10.5, 10.5, 29.0], "elements": "Si Si O O O Si O Si Si O O Si O O Si O O O O O O Si O O Si Si Si Si O O O Si O O O O Si O Si O O O O O Si O O O Si O O Si O Si O O Si O O O Si O Si O O O O O Si O Si O O O O Hf O Hf O Hf O O Hf O Hf Hf O O Hf O O O Hf O Hf O Hf O O O Hf O Hf O Hf Hf O Hf O O O O O O O O O O O O Hf O O O O Hf Hf O O Hf O O O Hf Hf Hf O Hf O O Hf O O O C Sc O O O O Sc O O Sc O O Sc Sc O O Sc C O O O", "tags": "011011000100011110110110101111011001110111111100100100111010000011000100212111112222122221121212211111221112212111212121221212121222212221112211111111111111111111111", "positions_angstrom": [[5.265, 9.789, 6.274], [7.445, 5.86, 9.3], [2.352, 7.395, 12.89], [4.364, 3.748, 6.678], [8.474, 5.236, 10.421], [10.499, 5.126, 13.071], [2.082, 4.79, 7.329], [4.171, 7.804, 8.287], [0.012, 1.104, 7.0], [2.9, 10.026, 12.428], [4.382, 6.175, 8.006], [0.307, 8.926, 6.009], [2.952, 1.602, 7.484], [9.673, 0.802, 14.448], [9.559, 9.072, 11.238], [7.704, 1.839, 13.227], [1.839, 3.865, 16.339], [5.263, 8.869, 7.651], [9.412, 2.964, 10.962], [9.027, 0.132, 11.354], [6.665, 4.502, 8.799], [5.547, 7.994, 10.872], [1.774, 2.936, 9.214], [0.81, 10.486, 6.112], [1.74, 8.928, 12.889], [8.231, 9.89, 6.246], [2.712, 5.934, 13.466], [8.41, 7.096, 13.272], [3.888, 5.984, 14.575], [1.345, 1.627, 12.169], [0.596, 0.721, 8.499], [7.65, 5.49, 16.659], [9.616, 3.809, 13.376], [3.448, 6.298, 5.638], [4.139, 8.991, 5.348], [8.516, 8.283, 12.203], [2.746, 0.995, 11.72], [6.759, 2.558, 10.782], [2.056, 1.378, 8.817], [3.144, 4.788, 12.406], [9.387, 8.379, 9.79], [0.591, 8.983, 11.708], [6.566, 7.007, 9.998], [5.636, 4.096, 12.936], [9.886, 4.38, 10.358], [3.914, 2.118, 12.108], [1.498, 8.148, 5.218], [10.365, 4.466, 8.805], [8.147, 1.318, 14.777], [6.758, 9.815, 5.587], [2.825, 8.132, 7.428], [5.877, 3.398, 9.688], [8.307, 6.558, 8.098], [2.994, 7.885, 5.821], [4.214, 8.028, 9.882], [2.794, 0.716, 10.088], [4.313, 3.727, 12.042], [8.932, 0.849, 6.637], [1.315, 5.242, 14.086], [9.318, 9.075, 5.32], [3.603, 5.219, 6.898], [0.397, 2.699, 6.89], [4.455, 2.186, 7.285], [5.073, 0.924, 6.448], [4.675, 4.098, 10.496], [0.357, 5.121, 11.468], [5.297, 2.321, 8.684], [10.45, 8.149, 7.427], [1.056, 3.74, 7.999], [6.125, 9.524, 11.024], [9.045, 8.014, 8.257], [8.076, 9.159, 7.679], [2.086, 5.602, 23.722], [3.919, 4.784, 17.864], [9.081, 5.602, 23.719], [9.117, 8.262, 18.371], [9.098, 1.598, 19.512], [3.675, 5.65, 19.657], [7.617, 5.736, 12.84], [9.037, 2.71, 17.777], [9.075, 2.792, 23.778], [2.08, 0.351, 23.728], [0.332, 1.643, 23.356], [0.336, 0.39, 21.773], [7.097, 8.882, 16.053], [9.088, 9.481, 22.259], [9.086, 0.353, 23.73], [0.332, 3.116, 21.97], [3.834, 6.891, 23.355], [7.444, 7.586, 14.469], [0.372, 9.312, 18.243], [5.583, 8.041, 23.782], [7.512, 5.531, 19.619], [5.579, 0.351, 23.715], [1.987, 7.982, 18.202], [7.341, 0.384, 21.772], [2.084, 4.229, 22.251], [9.021, 4.336, 20.172], [2.071, 4.385, 20.083], [2.132, 1.59, 19.068], [7.424, 0.258, 19.644], [4.788, 2.18, 19.164], [9.079, 4.227, 22.253], [7.319, 5.638, 21.772], [0.278, 5.491, 19.646], [3.739, 0.407, 19.692], [5.289, 7.298, 12.295], [5.576, 4.231, 22.255], [2.086, 2.794, 23.779], [9.077, 9.597, 20.071], [2.084, 8.044, 23.78], [7.44, 9.502, 18.061], [2.172, 9.656, 20.02], [7.615, 4.371, 17.887], [7.338, 8.362, 21.97], [10.434, 4.21, 18.01], [5.579, 5.599, 23.733], [5.302, 8.057, 16.096], [3.821, 0.382, 21.767], [0.209, 6.771, 17.921], [5.584, 9.473, 22.251], [5.576, 2.792, 23.779], [9.052, 6.855, 19.853], [3.834, 8.358, 21.962], [6.854, 1.863, 18.396], [3.828, 1.642, 23.348], [0.628, 5.359, 16.351], [3.83, 3.106, 21.954], [5.609, 4.973, 20.091], [7.333, 6.891, 23.356], [0.336, 8.362, 21.96], [0.338, 5.639, 21.768], [7.326, 3.112, 21.96], [0.401, 0.534, 19.336], [0.336, 6.895, 23.35], [2.085, 9.48, 22.253], [3.838, 5.635, 21.771], [4.315, 6.402, 16.581], [7.121, 0.108, 15.127], [1.889, 6.843, 19.827], [7.329, 1.645, 23.351], [9.088, 8.041, 23.782], [6.239, 5.476, 15.842], [3.98, 7.309, 18.454], [5.616, 2.232, 18.141], [5.838, 6.126, 13.778], [4.048, 10.353, 17.732], [2.287, 9.584, 16.668], [8.245, 2.403, 15.956], [2.927, 1.167, 16.295], [7.069, 0.626, 11.506], [1.084, 9.294, 14.292], [10.406, 1.205, 17.398], [10.008, 1.758, 12.542], [9.195, 8.777, 16.298], [7.576, 6.827, 17.683], [3.01, 2.932, 17.529], [0.198, 10.095, 15.849], [2.243, 6.744, 16.546], [9.909, 6.578, 13.517], [7.673, 3.766, 12.338], [3.096, 0.064, 16.863], [5.206, 2.587, 17.042], [5.574, 10.012, 20.132], [9.078, 5.37, 15.919]]}, "structure_after_r2SCAN": {"cell_angstrom": [10.5, 10.5, 29.0], "elements": "Si Si O O O Si O Si Si O O Si O O Si O O O O O O Si O O Si Si Si Si O O O Si O O O O Si O Si O O O O O Si O O O Si O O Si O Si O O Si O O O Si O Si O O O O O Si O Si O O O O Hf O Hf O Hf O O Hf O Hf Hf O O Hf O O O Hf O Hf O Hf O O O Hf O Hf O Hf Hf O Hf O O O O O O O O O O O O Hf O O O O Hf Hf O O Hf O O O Hf Hf Hf O Hf O O Hf O O O C Sc O O O O Sc O O Sc O O Sc Sc O O Sc C O O O", "tags": "011011000100011110110110101111011001110111111100100100111010000011000100212111112222122221121212211111221112212111212121221212121222212221112211111111111111111111111", "positions_angstrom": [[5.265, 9.789, 6.274], [7.441, 5.861, 9.292], [2.311, 7.342, 12.794], [4.364, 3.748, 6.678], [8.468, 5.234, 10.407], [10.46, 5.079, 13.029], [2.082, 4.79, 7.329], [4.171, 7.804, 8.287], [0.012, 1.104, 7.0], [2.895, 9.987, 12.405], [4.382, 6.175, 8.006], [0.307, 8.926, 6.009], [2.952, 1.602, 7.484], [9.605, 0.712, 14.364], [9.546, 9.062, 11.221], [7.664, 1.795, 13.158], [1.762, 3.721, 16.207], [5.263, 8.869, 7.651], [9.382, 2.935, 10.926], [9.011, 0.119, 11.31], [6.665, 4.502, 8.799], [5.529, 7.989, 10.847], [1.776, 2.934, 9.213], [0.81, 10.486, 6.112], [1.725, 8.886, 12.824], [8.231, 9.89, 6.246], [2.669, 5.886, 13.371], [8.387, 7.053, 13.225], [3.843, 5.92, 14.474], [1.332, 1.583, 12.135], [0.596, 0.721, 8.499], [7.586, 5.384, 16.545], [9.583, 3.764, 13.344], [3.448, 6.298, 5.638], [4.139, 8.991, 5.348], [8.522, 8.282, 12.209], [2.738, 0.958, 11.701], [6.753, 2.564, 10.763], [2.056, 1.378, 8.817], [3.09, 4.727, 12.33], [9.363, 8.353, 9.79], [0.591, 8.98, 11.639], [6.548, 6.999, 9.984], [5.599, 4.074, 12.901], [9.858, 4.355, 10.337], [3.905, 2.081, 12.081], [1.498, 8.148, 5.218], [10.365, 4.466, 8.805], [8.081, 1.23, 14.69], [6.758, 9.815, 5.587], [2.825, 8.132, 7.428], [5.873, 3.404, 9.675], [8.307, 6.558, 8.098], [2.994, 7.885, 5.821], [4.19, 8.04, 9.875], [2.801, 0.695, 10.07], [4.287, 3.688, 12.006], [8.932, 0.849, 6.637], [1.287, 5.191, 14.018], [9.318, 9.075, 5.32], [3.603, 5.219, 6.898], [0.397, 2.699, 6.89], [4.455, 2.186, 7.285], [5.073, 0.924, 6.448], [4.656, 4.084, 10.469], [0.335, 5.082, 11.442], [5.297, 2.321, 8.684], [10.45, 8.149, 7.427], [1.056, 3.74, 7.999], [6.127, 9.51, 10.989], [9.045, 8.014, 8.257], [8.076, 9.159, 7.679], [2.005, 5.484, 23.587], [3.841, 4.644, 17.736], [9.0, 5.484, 23.584], [9.044, 8.145, 18.252], [9.034, 1.472, 19.405], [3.595, 5.512, 19.522], [7.582, 5.711, 12.772], [8.962, 2.603, 17.693], [8.993, 2.674, 23.643], [1.999, 0.233, 23.593], [0.251, 1.525, 23.221], [0.255, 0.272, 21.637], [7.008, 8.817, 15.958], [9.007, 9.363, 22.124], [9.005, 0.235, 23.595], [0.25, 2.998, 21.835], [3.752, 6.774, 23.219], [7.402, 7.515, 14.413], [0.298, 9.192, 18.116], [5.502, 7.923, 23.646], [7.436, 5.415, 19.494], [5.498, 0.233, 23.58], [1.904, 7.848, 18.076], [7.26, 0.266, 21.637], [2.003, 4.111, 22.116], [8.936, 4.208, 20.034], [1.985, 4.26, 19.955], [2.067, 1.463, 18.925], [7.349, 0.143, 19.518], [4.69, 2.074, 18.999], [8.998, 4.109, 22.117], [7.238, 5.52, 21.637], [0.201, 5.371, 19.515], [3.674, 0.284, 19.555], [5.249, 7.299, 12.261], [5.495, 4.113, 22.12], [2.005, 2.676, 23.644], [8.994, 9.474, 19.944], [2.002, 7.926, 23.645], [7.358, 9.389, 17.95], [2.105, 9.541, 19.885], [7.553, 4.265, 17.766], [7.257, 8.244, 21.834], [10.37, 4.093, 17.89], [5.498, 5.481, 23.598], [5.241, 7.926, 15.973], [3.74, 0.264, 21.632], [0.126, 6.658, 17.797], [5.503, 9.355, 22.116], [5.495, 2.674, 23.644], [8.973, 6.736, 19.734], [3.753, 8.24, 21.826], [6.779, 1.76, 18.293], [3.747, 1.524, 23.213], [0.571, 5.233, 16.228], [3.749, 2.988, 21.818], [5.53, 4.845, 19.959], [7.252, 6.773, 23.221], [0.255, 8.244, 21.824], [0.257, 5.521, 21.632], [7.245, 2.994, 21.825], [0.336, 0.409, 19.205], [0.255, 6.777, 23.215], [2.004, 9.362, 22.118], [3.756, 5.517, 21.635], [4.258, 6.277, 16.475], [7.038, 0.032, 15.01], [1.81, 6.714, 19.698], [7.248, 1.527, 23.215], [9.007, 7.924, 23.647], [6.172, 5.363, 15.741], [3.909, 7.179, 18.336], [5.544, 2.123, 17.998], [5.801, 6.111, 13.719], [4.01, 10.261, 17.597], [2.246, 9.439, 16.579], [8.183, 2.312, 15.868], [2.846, 1.018, 16.14], [7.059, 0.616, 11.445], [1.047, 9.212, 14.221], [10.336, 1.094, 17.29], [9.992, 1.724, 12.498], [9.105, 8.704, 16.196], [7.5, 6.722, 17.56], [2.955, 2.784, 17.369], [0.13, 10.004, 15.766], [2.176, 6.602, 16.44], [9.879, 6.527, 13.485], [7.636, 3.74, 12.316], [3.046, -0.068, 16.733], [5.17, 2.465, 16.881], [5.499, 9.893, 20.001], [9.013, 5.282, 15.809]]}, "run_times": ["melt and quench of 2 cells with the learned potential PET-MAD, 64 runs (165 atoms): 2,082 to 5,912 s each on 4 vCPUs (AMD EPYC, Intel Xeon).", "r²SCAN relaxation, 128 runs (165 atoms): 123 to 1,053 s each on 16 vCPUs (AMD EPYC, Intel Xeon).", "HSE06 single point, 4 runs (165 atoms): 531 to 640 s each on 16 vCPUs (AMD EPYC, Intel Xeon)."]}